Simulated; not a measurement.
{"formula": "CaIrPtGe2", "space_group": "P4/nmm", "property": "relaxed structure and formation energy", "method": {"name": "r²SCAN", "program": "our DFT code", "known_error": "On alloys and other crystals with few anions or none in our tests, it missed measured formation enthalpies by 0.05 eV per atom and volumes by 1.5% on average. Its competing phases and elements may have used any of our builds. Put on one zero, their energies agreed within 0.13 meV per atom in nine of ten, but about one magnetic run in fifty ended in another state."}, "notes": ["A learned potential took the relaxation's first steps, and DFT finished it. No distortion of lower symmetry was looked for, except any that an order of spins or orbitals brings, so the crystal may be unstable against one.", "The values with spin–orbit coupling rest on a further run, with no atom moved. All the others leave it out. In our tests on six compounds, our DFT code and VASP differed by 0.01 eV per atom on average in the coupling's effect on the formation energy.", "The hull is built from a list of measured and predicted phases of these elements, in the same method. Most of those were relaxed by a learned potential and then loosely by DFT, which in a few left the potential's cell as it was.", "In our tests the cohesive energies of 22 transition metals missed by 0.4 eV per atom on average, and a compound carries its elements' errors in proportion.", "The states at the Fermi level are averaged over about 0.1 eV.", "A label such as Ge1 counts that element's sites, in the structure's order.", "The formation energy is relative to fcc Ca, fcc Ir, fcc Pt and diamond Ge.", "Our list of phases has no other structure of this formula, so none was compared."], "structure": {"origin_choice": 2, "cell": {"a": 4.203, "c": 10.346}, "sites": [["Ca", "2c", 0.25, 0.25, 0.2473], ["Ir", "2a", 0.75, 0.25, 0], ["Pt", "2c", 0.25, 0.25, 0.6327], ["Ge", "2b", 0.75, 0.25, 0.5], ["Ge", "2c", 0.25, 0.25, 0.8739]], "relaxed_in": "r²SCAN", "before_relaxation": {"source": "a guess, made by putting other elements into another crystal's structure, and relaxing or resizing it with learned potentials", "space_group": "P4/nmm", "origin_choice": 2, "cell": {"a": 4.199, "c": 10.425}, "sites": [["Ca", "2c", 0.25, 0.25, 0.2478], ["Ir", "2a", 0.75, 0.25, 0], ["Pt", "2c", 0.25, 0.25, 0.6349], ["Ge", "2b", 0.75, 0.25, 0.5], ["Ge", "2c", 0.25, 0.25, 0.8739]]}}, "values": {"formation_energy_eV_per_atom": -0.799, "energy_above_hull_meV_per_atom": 0, "cohesive_energy_eV_per_atom": 5.33, "band_gap_eV": 0.0, "states_at_fermi_level_per_eV_per_atom": 0.36, "unenhanced_sommerfeld_coefficient_mJ_per_K2_per_mol_of_atoms": 0.85, "density_g_per_cm3": 10.41, "volume_Å3_per_atom": 18.28, "magnetic_order": "none", "formation_energy_with_spin_orbit_eV_per_atom": -0.78, "band_gap_with_spin_orbit_eV": 0.0, "states_at_fermi_level_with_spin_orbit_per_eV_per_atom": 0.37, "dimensions_of_bonding": 3, "is_polar": false, "nearest_neighbours_Å": {"Ir–Ge": 2.47, "Pt–Ge": 2.5, "Ca–Pt": 3.22}, "neighbours": {"Ca": "4 Pt at 3.22 Å, 8 Ge (4 at 3.23 and 4 at 3.35 Å) and 4 Ir at 3.31 Å [1 more Ge at 3.86 Å]", "Ir": "4 Ge at 2.47 Å, 4 Ir at 2.97 Å and 4 Ca at 3.31 Å", "Pt": "5 Ge (1 at 2.50 and 4 at 2.51 Å) and 4 Ca at 3.22 Å", "Ge1": "4 Pt at 2.51 Å, 4 Ge at 2.97 Å and 4 Ca at 3.35 Å [distorted cuboctahedron]", "Ge2": "4 Ir at 2.47 Å, 1 Pt at 2.50 Å and 4 Ca at 3.23 Å [1 more Ca at 3.86 Å]"}, "lowest_mixture_of_other_formulas": [{"formula": "CaIr2Ge2", "space_group": "I4/mmm", "share_of_atoms": 0.5, "formation_energy_eV_per_atom": -0.736, "structure_is_from": "the Materials Project"}, {"formula": "CaPt2Ge2", "space_group": "P2_1/c", "share_of_atoms": 0.5, "formation_energy_eV_per_atom": -0.848, "structure_is_from": "OQMD"}], "energy_above_that_mixture_meV_per_atom": -7}, "notes_on_the_results": {"notes": ["The relaxed crystal is itself among the listed phases, one built by analogy with a form of CeIrPtGe₂.", "No lower state came from starting with parallel or opposed spins."]}, "run_times": {"relaxation_and_ground_state": ["The learned potential PET-MAD, first guess at the structure, which DFT may not use (10 atoms): 10 s on 4 vCPUs (Intel Xeon).", "Our DFT code, r²SCAN single point, 8 runs (10 atoms): from 9 s (216 k-points, light settings) to 25 s (196 k-points, spin-polarised, light settings) on 4 vCPUs (AMD EPYC), summing to 2.1 min.", "Our DFT code, r²SCAN single point, 4 runs (20 atoms, spin-polarised, light settings): from 12 s (98 k-points) to 22 s (108 k-points) on 16 vCPUs (AMD EPYC), summing to 65 s.", "Our DFT code, r²SCAN relaxation (10 atoms, 196 k-points, 6 steps): 20 s on 4 vCPUs (AMD EPYC).", "Our DFT code, r²SCAN single point with band energies (10 atoms, 256 k-points, bands at 126 k-points): 11 s on 16 vCPUs (AMD EPYC).", "Our DFT code, r²SCAN single point with density of states (10 atoms, 147 k-points, 1,176-point k-mesh for the density of states): 15 s on 4 vCPUs (AMD EPYC).", "Our DFT code, r²SCAN+SOC single point with density of states (10 atoms, 147 k-points, 1,176-point k-mesh for the density of states): 30 s on 16 vCPUs (AMD EPYC).", "Together these used 40 vCPU-minutes."]}}